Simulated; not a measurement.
{"formula": "Sr2NiPtAl4", "space_group": "Amm2", "property": "optical response and colour of a metal", "method": {"name": "r²SCAN", "program": "dft", "known_error": "In our tests on 21 metals, its reflectance near 633 nm missed the measured one by 4 percentage points in the median, but by 19 to 28 in copper, TiN and AuAl₂, and in an earlier test by 38 in VN."}, "notes": ["The spectrum is that of independent particles, without local fields or spin–orbit coupling. The free electrons' damping isn't calculated, but taken as 0.1 eV. The transitions between bands are smeared by 0.1 eV, and their lifetimes, which would smooth peaks and dips, are left out.", "A reflectance is a flat surface's at normal incidence, and the colour is that of its mirror reflection in daylight. They and ε are means over polarisations. The film is free-standing and has that mean ε, and the sunlight is AM1.5G. The sphere is far smaller than the wavelength, and a value for a range is a mean over photon energy. The dip is the lowest clear local minimum from 390 to 750 nm, and its place is only rough.", "The lowest plasmon is taken as the first energy at which ε₁ rises through zero with an ε₂ under 2, or under 5 if that zero is sharp. The strongest peak of energy loss can lie far higher. Over 8 eV ε₁ often grazes zero, so the plasmon can be many eV wide, and another zero could have counted. Its energy hasn't been tested against measurement."], "values": {"unscreened_plasma_energy_of_free_electrons_eV": 3.94, "least_unscreened_plasma_energy_over_polarisations_eV": 3.27, "polarisation_of_plasmon_and_onset": "along b", "lowest_plasmon_eV": 13.04, "interband_onset_eV": null, "reflectance_percent": {"450 nm": 40, "550 nm": 43, "633 nm": 53, "650 nm": 55}, "permittivity_at_633_nm": {"ε1": -4.1, "ε2": 10}, "dip_in_reflectance": {"wavelength_nm": 460, "reflectance_percent": 40}, "interband_ε2": {"0.5 eV": 62, "0.75 eV": 45, "1 eV": 25, "1.25 eV": 21, "1.5 eV": 15, "2 eV": 9.4, "3 eV": 9.8, "5 eV": 5.0}, "plasmonic_quality_−ε1/ε2_at_633_nm": 0.41, "colour_CIELAB": {"L*": 73, "a*": 6, "b*": 5, "C*": 7}, "sunlight_absorbed_by_an_opaque_piece_percent": 42, "daylight_through_a_10_nm_film_percent": 43, "width_of_hyperbolic_range_eV": 0.0, "absorption_of_a_small_sphere_in_water_um2_per_um3": {"400 to 700 nm": 25, "700 to 1350 nm": 6.9}, "mean_interband_ε2_from_800_to_2500_nm": 31}, "structure": {"cell": {"a": 7.269, "b": 4.159, "c": 11.443}, "sites": [["Sr", "2a", 0, 0, 0], ["Sr", "2b", 0.5, 0, 0.0909], ["Ni", "2a", 0, 0, 0.2656], ["Pt", "2b", 0.5, 0, 0.8213], ["Al", "4c", 0.1805, 0, 0.7264], ["Al", "4c", 0.3023, 0, 0.3591]], "relaxed_in": "r²SCAN", "starting_structure": "a calculated one from the Open Quantum Materials Database"}, "ground_state": {"method": "r²SCAN", "program": "dft", "energy_above_hull_meV_per_atom": 16, "magnetic_order": "none"}, "notes_on_the_results": {"notes": ["The free electrons' plasma energy is 3.94 eV (3.9 along a, 4.5 along b and 3.3 along c). The plasmon is given for light polarised along b, where the crystal conducts best. That polarisation's ε₁ first rises through zero at 2.65 eV, but with an ε₂ of 9.6 that is too damped to count as a plasmon. The lowest zero that is sharp, or has little loss, is the plasmon at 13.04 eV.", "For light polarised along b, the ε₂ of the transitions between bands is already over 1 at 0.3 eV, the lowest energy that is looked at, so no onset is given. A clear window, in which it stays under 1 just above the plasmon, is looked for only where the plasmon lies under 5 eV.", "At 633 nm, depending on the polarisation, it reflects 53% along a, 55% along b and 51% along c, a contrast of 4 points.", "The absorption of a small sphere of it in water has no strong, clear peak between 0.5 and 5 eV, but rises to 92 μm² per μm³ by 5 eV. The sphere's plasmon needs ε₁ near −3.5 and a small ε₂.", "From 2.29 eV to 6.43 eV, ε₁ is negative for one polarisation and positive for another. But to count as hyperbolic it has to be larger in size than ε₂ in both, and no such range is 0.05 eV wide. Within that stretch it comes nearest at 4.76 eV, where ε is −3.3 + 4.5i along a, −2.3 + 7.0i along b and 1.3 + 5.4i along c."]}, "run_times": {"this_property": ["r²SCAN single point with independent-particle optics (8 atoms, 384 k-points, 106 bands, k·p interpolation between the k-points): 2.0 min on 4 vCPUs (AMD EPYC)."]}}